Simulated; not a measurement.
{"formula": "LaIrSb", "space_group": "P-62m", "property": "optical response and colour of a metal", "method": {"name": "r²SCAN", "program": "dft", "known_error": "In our tests on 21 metals, its reflectance near 633 nm missed the measured one by 4 percentage points in the median, but by 19 to 28 in copper, TiN and AuAl₂, and in an earlier test by 38 in VN."}, "notes": ["The spectrum is that of independent particles, without local fields or spin–orbit coupling. The free electrons' damping isn't calculated, but taken as 0.1 eV. The transitions between bands are smeared by 0.1 eV, and their lifetimes, which would smooth peaks and dips, are left out.", "A reflectance is a flat surface's at normal incidence, and the colour is that of its mirror reflection in daylight. They and ε are means over polarisations. The film is free-standing and has that mean ε, and the sunlight is AM1.5G. The sphere is far smaller than the wavelength, and a value for a range is a mean over photon energy. The dip is the lowest clear local minimum from 390 to 750 nm, and its place is only rough.", "r²SCAN misplaces the f levels of La, so the transitions from or to them are unreliable.", "The lowest plasmon is taken as the first energy at which ε₁ rises through zero with an ε₂ under 2, or under 5 if that zero is sharp. The strongest peak of energy loss can lie far higher. Over 8 eV ε₁ often grazes zero, so the plasmon can be many eV wide, and another zero could have counted. Its energy hasn't been tested against measurement."], "caution": "The crystal's structure or ground state is in some doubt; see the notes after the results.", "values": {"unscreened_plasma_energy_of_free_electrons_eV": 2.02, "least_unscreened_plasma_energy_over_polarisations_eV": 1.69, "polarisation_of_plasmon_and_onset": "along c", "lowest_plasmon_eV": 14.09, "interband_onset_eV": null, "reflectance_percent": {"450 nm": 49, "550 nm": 47, "633 nm": 42, "650 nm": 43}, "permittivity_at_633_nm": {"ε1": 11, "ε2": 14}, "dip_in_reflectance": {"wavelength_nm": 630, "reflectance_percent": 42}, "interband_ε2": {"0.5 eV": 32, "0.75 eV": 13, "1 eV": 12, "1.25 eV": 18, "1.5 eV": 20, "2 eV": 14, "3 eV": 20, "5 eV": 14}, "colour_CIELAB": {"L*": 74, "a*": -2, "b*": -3, "C*": 3}, "sunlight_absorbed_by_an_opaque_piece_percent": 52, "daylight_through_a_10_nm_film_percent": 24, "width_of_hyperbolic_range_eV": 0.0, "absorption_of_a_small_sphere_in_water_um2_per_um3": {"400 to 700 nm": 9.2, "700 to 1350 nm": 3.8}, "mean_interband_ε2_from_800_to_2500_nm": 17}, "structure": {"cell": {"a": 7.542, "c": 4.238}, "sites": [["La", "3f", 0.4068, 0, 0], ["Ir", "1a", 0, 0, 0], ["Ir", "2d", "1/3", "2/3", 0.5], ["Sb", "3g", 0.739, 0, 0.5]], "relaxed_in": "r²SCAN", "starting_structure": "a calculated one from the Open Quantum Materials Database"}, "ground_state": {"method": "r²SCAN", "program": "dft", "energy_above_hull_meV_per_atom": 108, "magnetic_order": "none"}, "notes_on_the_results": {"notes": ["The free electrons' plasma energy is 2.02 eV (1.7 across c and 2.5 along c). The plasmon is given for light polarised along c, where the crystal conducts best. That polarisation's ε₁ first rises through zero at 0.77 eV, but with an ε₂ of 11 that is too damped to count as a plasmon. The lowest zero that is sharp, or has little loss, is the plasmon at 14.09 eV.", "Up to 8 eV, the mean ε₂ of the transitions between bands has local peaks of 21 at 1.6 eV and 21 at 2.6 eV. For light polarised along c, the ε₂ of the transitions between bands is already over 1 at 0.3 eV, the lowest energy that is looked at, so no onset is given. A clear window, in which it stays under 1 just above the plasmon, is looked for only where the plasmon lies under 5 eV.", "At 633 nm, depending on the polarisation, it reflects 45% across c and 38% along c, a contrast of 7 points.", "Between 0.5 and 5 eV, a small sphere of it in water absorbs with its most prominent peak at 1.88 eV, where its cross-section for each volume is 7.4 μm² per μm³ and ε is 9.4 + 18i for the polarisation that absorbs most. By 5 eV that cross-section has risen further, to 38. The sphere's plasmon needs ε₁ near −3.5 and a small ε₂.", "From 4.18 eV to 5.02 eV, ε₁ is negative for one polarisation and positive for another, and that is the widest of several such stretches. But to count as hyperbolic it has to be larger in size than ε₂ in both, and no such range is 0.05 eV wide. Within that stretch it comes nearest at 4.68 eV, where ε is −2.3 + 13i across c and 3.5 + 13i along c.", "The remaining notes are on the crystal's structure and ground state.", "Another structure of this formula, one from the Materials Project in space group Pnma, lies 66 meV per atom below the crystal."]}, "run_times": {"this_property": ["r²SCAN single point with independent-particle optics (9 atoms, 360 k-points, 176 bands, k·p interpolation between the k-points): 67 s on 4 vCPUs (AMD EPYC)."]}}